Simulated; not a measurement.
{"formula": "SmScGe", "space_group": "I4/mmm", "property": "Bader charges", "method": {"name": "r²SCAN, with Bader's analysis of the density", "program": "our DFT code", "known_error": "In our tests on ten compounds of lanthanides with 4f in the core, our DFT code's charge on the lanthanide was 0.03 to 0.08 e higher than VASP's, and no other element's differed by more."}, "notes": ["A Bader charge is not an oxidation state: in a salt it's usually smaller, and in an alloy it also counts how the atoms share the space.", "Our own script averages the atoms' charges, and gives any maximum of the density on a bond between two like atoms of a non-metal or metalloid to those atoms.", "Electrons between the atoms, as in an electride, count as an atom's unless the density has a maximum there.", "The remaining notes are on the crystal's structure and ground state.", "Sm is calculated as trivalent, with its 4f electrons held in the core, so their moment and levels are left out. Its PAW file is pslibrary's, regenerated with an added f projector that was set by agreement with VASP.", "r²SCAN can give a metal moments that are too large, or that the real one lacks, and can choose the wrong order."], "structure": {"cell": {"a": 4.281, "c": 15.799}, "sites": [["Sm", "4e", 0, 0, 0.1776], ["Sc", "4c", 0, 0.5, 0], ["Ge", "4e", 0, 0, 0.3759]], "relaxed_in": "r²SCAN", "starting_structure": "a calculated one from the Open Quantum Materials Database"}, "values": {"mean_charges_e": {"Sm": 1.3, "Sc": 1.05, "Ge": -2.27}, "mean_basin_volumes_Å3": {"Sm": 22.4, "Sc": 15.2, "Ge": 34.1}, "electrons_outside_the_atoms_per_formula_unit": 0.09}, "ground_state": {"method": "r²SCAN", "program": "our DFT code", "energy_above_hull_meV_per_atom": 0, "magnetic_order_without_4f_moments": "ferromagnetic"}, "notes_on_the_results": {"notes": ["The density has maxima away from the nuclei, whose 0.09 electrons per formula unit belong to no atom."]}, "run_times": {"this_property": ["Our DFT code, r²SCAN single point with Bader charges (6 atoms, 576 k-points, spin-polarised): 56 s on 4 vCPUs (AMD EPYC)."]}}